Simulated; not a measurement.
{"formula": "C13H15CuN3O5", "space_group": "Pc", "property": "Bader charges", "method": {"name": "r²SCAN+rVV10, with Bader's analysis of the density", "program": "our DFT code", "known_error": "In our tests on over 100 crystals, our DFT code's and VASP's mean charges of an element differed by 0.01 e in the median, and by about 0.3 e at most, in perchlorates, where our DFT code's match a calculation with all the electrons."}, "notes": ["Sites are numbered by element in the order of the structure's list, and are given only where an element's atoms differ by 0.05 e or more.", "A Bader charge is not an oxidation state: in a salt it's usually smaller, and in an alloy it also counts how the atoms share the space.", "Our own script averages the atoms' charges, and gives any maximum of the density on a bond between two like atoms of a non-metal or metalloid to those atoms.", "The remaining notes are on the crystal's structure and ground state.", "r²SCAN binds monovalent Cu in oxides too weakly against divalent Cu and the metal, by about 0.1 eV for each Cu atom in our test against measurement. So it makes Cu₂O unstable against CuO and Cu, though the real one is stable.", "Without a U, the gap in r²SCAN+rVV10 of a compound with moments on an open d shell can be several times too narrow.", "r²SCAN+rVV10 can choose the wrong magnetic order, or give one to a crystal that really has none."], "caution": "The crystal's structure or ground state is in some doubt; see the notes after the results.", "structure": {"cell": {"a": 8.845, "b": 7.796, "c": 10.399, "beta": 103.75}, "sites": [["N", "2a", 0, 0.0941, 0], ["N", "2a", 0.1946, 0.2425, 0.9236], ["N", "2a", 0.5784, 0.1162, 0.4353], ["H", "2a", -0.0513, 0.3961, 0.13], ["H", "2a", 0.078, 0.4527, 0.7262], ["H", "2a", 0.0416, 0.0303, 0.1971], ["H", "2a", 0.1501, 0.2564, 0.383], ["H", "2a", 0.3265, 0.2505, 0.6088], ["H", "2a", 0.3995, 0.2983, 0.0609], ["H", "2a", 0.4346, 0.4245, 0.8375], ["H", "2a", 0.538, 0.0824, 0.2338], ["H", "2a", 0.594, 0.4441, 0.4108], ["H", "2a", 0.6048, 0.1638, 0.6349], ["H", "2a", 0.5873, 0.4583, 0.7545], ["H", "2a", 0.7667, 0.1847, 0.1897], ["H", "2a", 0.8738, 0.2502, 0.3249], ["H", "2a", 0.883, 0.4567, 0.7364], ["H", "2a", 0.9763, 0.1766, 0.8077], ["Cu", "2a", 0.7923, 0.0204, 0.4575], ["C", "2a", 0.0543, 0.1723, 0.9056], ["C", "2a", 0.0894, 0.0928, 0.1229], ["C", "2a", 0.2349, 0.17, 0.1528], ["C", "2a", 0.2843, 0.2414, 0.0465], ["C", "2a", 0.2703, 0.2156, 0.3971], ["C", "2a", 0.3306, 0.1702, 0.2891], ["C", "2a", 0.3684, 0.2133, 0.523], ["C", "2a", 0.4859, 0.1207, 0.3137], ["C", "2a", 0.5227, 0.1639, 0.5389], ["C", "2a", 0.5603, 0.4416, 0.8507], ["C", "2a", 0.6418, 0.2883, 0.9245], ["C", "2a", 0.9216, 0.3475, 0.5566], ["C", "2a", 0.9587, 0.474, 0.6689], ["O", "2a", 0.6439, 0.2701, 0.0442], ["O", "2a", 0.7021, 0.1822, 0.8571], ["O", "2a", 0.8367, 0.1458, 0.2722], ["O", "2a", 0.8728, 0.2005, 0.5852], ["O", "2a", 0.9411, 0.3891, 0.4459]], "relaxed_in": "r²SCAN+rVV10", "starting_structure": "a measured one from the Crystallography Open Database"}, "values": {"mean_charges_e": {"N": -1.31, "H": 0.16, "Cu": 1.19, "C": 0.51, "O": -1.26}, "charges_of_unlike_sites_e": {"H1": 0.04, "H2": 0.05, "H3": 0.15, "H4": 0.13, "H5": 0.08, "H6": 0.14, "H7": 0.04, "H8": 0.11, "H9": 0.05, "H10": 0.15, "H11": 0.04, "H12": 0.63, "H13": 0.63, "H14": 0.07, "H15": 0.16, "C1": 1.15, "C2": 0.55, "C3": 0.0, "C4": 0.56, "C5": -0.03, "C6": 0.0, "C7": -0.02, "C8": 0.55, "C9": 0.51, "C10": -0.05, "C11": 1.7, "C12": 1.69, "C13": -0.04, "O1": -1.29, "O2": -1.22, "O3": -1.28, "O4": -1.23, "O5": -1.28}, "mean_basin_volumes_Å3": {"N": 14.4, "H": 5.5, "Cu": 10.2, "C": 9.4, "O": 16.5}}, "ground_state": {"method": "r²SCAN+rVV10", "program": "our DFT code", "energy_above_hull_meV_per_atom": 196, "magnetic_order": "antiferromagnetic", "kind_of_order_is_decided_in_this_method": false}, "notes_on_the_results": {"notes": ["The basins leave out 2% of the cell, where the density is under 0.001 electrons per bohr³.", "The remaining notes are on the crystal's structure and ground state.", "Its volume ends 6% smaller than in the measured structure from which it began. The calculation leaves out thermal and zero-point expansion.", "The magnetic order is undecided, since the lowest states are too close to rank with confidence.", "The gap depends on the order: in r²SCAN+rVV10 and on the same k-points, another state, with a net moment of 1.0 μB per formula unit, has a gap that is 0.06 eV narrower."]}, "run_times": {"this_property": ["Our DFT code, r²SCAN+rVV10 single point with Bader charges (74 atoms, 60 k-points, spin-polarised): 4.6 min on 16 vCPUs (AMD EPYC)."]}}